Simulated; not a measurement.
{"formula": "CaMg4Ag5", "space_group": "P4/mmm", "property": "plasma frequency and Fermi velocity", "method": {"name": "r²SCAN", "program": "The DFT code and BoltzTraP2 26.3.1", "known_error": "In our tests on 28 metals, its plasma frequencies missed the measured ones by 13% in the median and were mostly too high, most of all in the magnets Fe and FeSn, at 1.7 and 2.6 times the measured."}, "notes": ["BoltzTraP2 interpolated the bands from 1810 irreducible k-points. The sums over the Fermi surface are at 300 K, without spin–orbit coupling. The plasma frequency is Drude's, unscreened. All electrons are taken to have one mean free path λ, which isn't calculated. Correlations that make electrons heavier are left out."], "values": {"plasma_frequency_eV": 6.97, "rms_fermi_velocity_1e5_m_per_s": 10.2, "resistivity_times_mean_free_path_1e-16_ohm_m2": 11.0, "lowest_plasma_frequency_eV": 6.47, "highest_plasma_frequency_eV": 7.21, "resistivity_times_mean_free_path_along_best_axis_1e-16_ohm_m2": 10.3, "resistivity_times_mean_free_path_along_worst_axis_1e-16_ohm_m2": 12.6}, "structure": {"cell": {"a": 3.383, "c": 16.917}, "sites": [["Ca", "1a", 0, 0, 0], ["Mg", "2g", 0, 0, 0.2144], ["Mg", "2g", 0, 0, 0.4055], ["Ag", "1d", 0.5, 0.5, 0.5], ["Ag", "2h", 0.5, 0.5, 0.1243], ["Ag", "2h", 0.5, 0.5, 0.3106]], "relaxed_in": "r²SCAN", "starting_structure": "a calculated one from the Alexandria database"}, "ground_state": {"method": "r²SCAN", "program": "dft", "energy_above_hull_meV_per_atom": 24, "magnetic_order": "none"}, "notes_on_the_results": {"notes": ["The plasma frequency is 7.21 eV in the ab plane and 6.47 along c, with a root mean square of 6.97. On their own k-mesh, these sums have 0.34 states per eV and atom at the Fermi level.", "The resistivity times λ is 10.3 × 10⁻¹⁶ Ω m² in the ab plane and 12.6 along c, with a harmonic mean of 11.0."]}, "run_times": {"this_property": ["r²SCAN single point with band energies (10 atoms, 256 k-points, bands at 56 k-points): 25 s on 4 vCPUs (AMD EPYC).", "r²SCAN single point with band energies, 9 runs (10 atoms, 256 k-points): from 8 s (bands at 275 k-points) to 29 s (bands at 905 k-points) on 16 vCPUs (AMD EPYC), summing to 2.5 min.", "BoltzTraP2, band interpolation and Boltzmann transport, 5 runs (10 atoms): from 15 s (8 bands, 720 irreducible k-points) to 31 s (8 bands, 1,810 irreducible k-points) on 4 vCPUs (Intel Xeon), summing to 97 s.", "Together these used 48 vCPU-minutes."]}}